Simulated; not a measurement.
{"formula": "Pd2HfAl", "space_group": "Fm-3m", "property": "orbital make-up of the electronic states", "method": {"name": "r²SCAN, with Löwdin's projections of the states", "program": "our DFT code", "known_error": "In our tests on 61 crystals, our DFT code and VASP agreed within 0.05 eV on a centre and 1 point on a share nine times in ten, but another choice of orbitals often changes a share by 10 to 60% of itself, and typically moves a centre by 0.1 eV, or by 0.3 for an early metal's d and 0.7 for a metal's p."}, "notes": ["Our DFT code projects the states on free atoms' orbitals, made orthogonal by Löwdin's method, and our own script averages over energy, so counts and shares are approximate.", "A shell's centre is the mean energy of the middle 80% of its filled states, over all its element's atoms, and its marks are the means around their 10% and 90% points. Its count includes its share of the bonds, so a formally empty shell has one too.", "Energies are from the Fermi level, and states are counted down to −12 eV, or −17 for Hf 5d and Al 3p. A shell may have gaps between its marks, so its centre is a mean and needn't be a level. Weight in a distant band can pull a mark far out, and the centre too.", "Densities of states are of both spins, and are converged to about 5%, except beside narrow peaks and in dips. Those at the Fermi level are averaged over about 0.1 eV, so beside a steep edge they take in its tail.", "The rest of the states lies in shells that aren't named, such as most elements' outer s, or in no orbital, as between the atoms. Most metals' empty p shells aren't projected on, so their neighbours' counts and shares take in part of that weight.", "These states are calculated without spin–orbit coupling, which would split Hf 5d."], "structure": {"cell": {"a": 6.386}, "sites": [["Pd", "8c", 0.25, 0.25, 0.25], ["Hf", "4a", 0, 0, 0], ["Al", "4b", 0.5, 0.5, 0.5]], "relaxed_in": "r²SCAN", "starting_structure": "a calculated one from the Materials Project"}, "values": {"filled_shells": {"Pd 4d": {"electrons_per_atom": 9.2, "centre_eV": -3.98, "lower_mark_eV": -5.3, "upper_mark_eV": -2.3}, "Hf 5d": {"electrons_per_atom": 2.9, "centre_eV": -3.19, "lower_mark_eV": -6.0, "upper_mark_eV": -0.4}, "Al 3p": {"electrons_per_atom": 2.4, "centre_eV": -3.31, "lower_mark_eV": -6.1, "upper_mark_eV": -0.6}}, "states_at_the_fermi_level_per_eV_per_atom": 0.55, "mean_states_per_eV_per_atom_in_ranges_from_the_fermi_level": {"−1.5 to 0 eV": 0.53, "−0.3 to 0 eV": 0.5, "0 to 0.3 eV": 0.58, "0 to 1.5 eV": 0.38}, "shares_at_the_fermi_level_percent": {"Hf 5d": 42, "Pd 4d": 29, "Al 3p": 20, "the rest": 10}, "states_at_the_fermi_level_per_eV_per_atom_of_its_element": {"Pd 4d": 0.32, "Hf 5d": 0.91, "Al 3p": 0.43}}, "ground_state": {"method": "r²SCAN", "program": "our DFT code", "energy_above_hull_meV_per_atom": 0, "magnetic_order": "none"}, "notes_on_the_results": {"notes": ["Within 1.5 eV of the Fermi level the density of states, per eV and atom and averaged over about 0.1 eV, is highest (0.97) at −1.10 eV. It stays above half of that from −1.23 to −0.53 eV. Within 1.5 eV of the Fermi level it is lowest (0.14) at −1.45 eV."]}, "run_times": {"this_property": ["Our DFT code, r²SCAN single point with density of states (4 atoms, 10×10×10 k-mesh, 18×18×18 k-mesh for the density of states): 15 s on 4 vCPUs (Intel Xeon)."]}}